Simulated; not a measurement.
{"material": "Re(0001) on Ti-ended TiB₂(0001) (aluminium diboride structure)", "family": "metal films on borides", "design": {"metal": "Re(0001)", "substrate": "TiB2(0001):Ti"}, "interface": "Re(0001) on Ti-ended TiB₂(0001) (aluminium diboride structure)", "metal_structure": "hcp", "model": "A clean film on a clean face, at 0 K. It is strained to a common cell with at least six of its atoms to a layer, and never to a smaller one or a multiple of that, even where the two lattices match, so it usually meets the face at many different sites. The work of adhesion is the work to part them, or twice the metal's surface energy if that is less. The contact angle follows from it by the Young–Dupré equation.", "method": "r²SCAN+rVV10 with PAW at 450 eV, in the DFT code. The learned potential PET-MAD searched for the face's reconstruction and the film's placing, and DFT relaxed the lowest that it found, with the ceramic's lower half held and the film's outer layers rigid. There is no dipole correction. Each material's crystal and surface energy, and an insulator's band edges, were calculated once beforehand, and aren't among this design's timed runs.", "check_against_measurements": {"summary": "The work of adhesion was compared with published wetting, mostly read at second hand (Samsonov 1973, Passerone 2006 and 2007, and others). Nearly all is of liquid drops, whose works were divided by 0.78, the median ratio of the liquids' measured tensions to the calculated surface energies. On 18 pairs, changes were 1.21 J/m² off, against 1.36 for predicting none. All 18 were calculated to wet fully, though 13 were measured at over 90°, perhaps on oxidised faces. Each value is then twice the metal's surface energy, whatever the substrate. With one disputed pair, Cu on TiB₂, the method is no better than predicting no change. The height is unchecked. Those pairs are all on TiB₂, ZrB₂ and HfB₂, so the other borides are unchecked, as are films of Sb, Bi and compounds.", "properties": {"work of adhesion": {"bar": "missed, with an error in a change of 1.21 J/m² where at most 0.45 was allowed, and 55% of signs right where 80% were needed", "least_change_taken_as_resolved": "1.3 J/m²"}}}, "caution": "Some of these results are doubtful; see the notes after them.", "work_of_adhesion_J_per_m2": 5.38, "work_to_part_J_per_m2": 5.38, "work_to_part_before_sides_relax_J_per_m2": 5.69, "work_to_part_by_PET_MAD_J_per_m2": 5.48, "given_back_as_sides_relax_J_per_m2": {"film": 0.25, "ceramic": 0.06}, "contact_angle_degrees": 47, "metal_surface_energy_J_per_m2": 3.21, "ceramic_surface_energy_mean_of_both_faces_J_per_m2": 4.68, "first_layer_above_highest_ceramic_atom_angstrom": 2.34, "first_layer_to_nearest_ceramic_atom": {"Re–Ti": {"least_angstrom": 2.57, "mean_angstrom": 2.67, "film_atoms": 9, "film_atoms_near_the_least": 9, "near_means_within_angstrom": 0.35}, "Re–B": {"least_angstrom": 3.92, "mean_angstrom": 4.01, "film_atoms": 9, "film_atoms_near_the_least": 9, "near_means_within_angstrom": 0.35}}, "in_the_top_angstrom_of_a_cell_of_the_bare_face": "1 Ti", "area_angstrom2": 55.4, "film_principal_strains": [-0.0315, -0.0316], "angle_as_laid_between_film_shortest_in_plane_bond_and_face_shortest_repeat_degrees": 19.1, "k_mesh": [4, 4, 1], "structure_relaxed_by_PET_MAD": {"cell_angstrom": [[-7.556, 2.618, 0.0], [-6.045, -5.235, 0.0], [0.0, 0.0, 28.081]], "elements": ["Ti", "Ti", "Ti", "Ti", "Ti", "Ti", "Ti", "B", "B", "B", "B", "B", "B", "B", "B", "B", "B", "B", "B", "B", "B", "Ti", "Ti", "Ti", "Ti", "Ti", "Ti", "Ti", "B", "B", "B", "B", "B", "B", "B", "B", "B", "B", "B", "B", "B", "B", "Ti", "Ti", "Ti", "Ti", "Ti", "Ti", "Ti", "B", "B", "B", "B", "B", "B", "B", "B", "B", "B", "B", "B", "B", "B", "Re", "Re", "Re", "Re", "Re", "Re", "Re", "Re", "Re", "Re", "Re", "Re", "Re", "Re", "Re", "Re", "Re", "Re", "Re", "Re", "Re", "Re", "Re", "Re", "Re", "Re", "Re", "Re", "Re", "Re", "Re", "Re", "Re", "Re", "Re", "Re"], "positions_angstrom": [[-10.574, -2.614, 13.422], [-9.086, -0.013, 13.443], [-7.555, -2.737, 13.458], [-6.15, 0.062, 13.459], [-4.424, -2.555, 13.46], [-3.021, 0.032, 13.444], [-7.529, 2.608, 13.442], [-4.548, 0.88, 11.882], [-9.063, -1.757, 11.882], [-7.54, -4.368, 11.86], [-6.044, -1.743, 11.917], [-12.077, -1.732, 11.881], [-3.022, -1.725, 11.861], [-7.57, 0.866, 11.86], [-9.07, -3.5, 11.859], [-7.562, -0.892, 11.892], [-6.022, -3.483, 11.894], [-4.548, -0.854, 11.894], [-10.566, -0.866, 11.86], [-1.51, -0.87, 11.881], [-6.053, 1.756, 11.861], [-10.578, -2.616, 10.26], [-9.066, -0.001, 10.262], [-7.55, -2.618, 10.268], [-6.049, -0.002, 10.268], [-4.534, -2.61, 10.268], [-3.025, 0.002, 10.262], [0.002, 0.004, 10.262], [-4.534, 0.872, 8.652], [-9.068, -1.745, 8.652], [-7.556, -4.363, 8.652], [-6.045, -1.745, 8.652], [-12.09, -1.745, 8.652], [-3.022, -1.745, 8.652], [-7.556, 0.872, 8.652], [-9.068, -3.49, 8.652], [-7.556, -0.872, 8.652], [-6.045, -3.49, 8.652], [-4.534, -0.872, 8.652], [-10.579, -0.872, 8.652], [-1.511, -0.872, 8.652], [-6.045, 1.745, 8.652], [-10.579, -2.618, 6.996], [-9.068, 0.0, 6.996], [-7.556, -2.618, 6.996], [-6.045, 0.0, 6.996], [-4.534, -2.618, 6.996], [-3.022, 0.0, 6.996], [0.0, 0.0, 6.996], [-4.534, 0.872, 5.5], [-9.068, -1.745, 5.5], [-7.556, -4.363, 5.5], [-6.045, -1.745, 5.5], [-12.09, -1.745, 5.5], [-3.022, -1.745, 5.5], [-7.556, 0.872, 5.5], [-9.068, -3.49, 5.5], [-7.556, -0.873, 5.5], [-6.045, -3.49, 5.5], [-4.534, -0.873, 5.5], [-10.579, -0.873, 5.5], [-1.511, -0.873, 5.5], [-6.045, 1.745, 5.5], [-14.666, -1.997, 15.792], [-12.676, -0.347, 15.892], [-16.601, -3.835, 15.792], [-12.07, -2.919, 15.758], [-10.096, -1.147, 15.758], [-14.045, -4.591, 15.79], [-17.102, -1.125, 15.759], [-15.121, 0.711, 15.883], [-19.026, -2.934, 15.889], [-15.106, -3.473, 18.082], [-13.091, -1.749, 18.108], [-11.082, 0.018, 18.072], [-12.586, -4.352, 18.07], [-10.573, -2.6, 18.043], [-8.574, -0.846, 18.105], [-17.608, -2.591, 18.107], [-15.606, -0.851, 18.07], [-13.595, 0.888, 18.121], [-14.601, -2.021, 20.356], [-12.586, -0.276, 20.356], [-16.616, -3.766, 20.356], [-12.082, -2.893, 20.356], [-10.067, -1.148, 20.356], [-14.097, -4.638, 20.356], [-17.12, -1.148, 20.356], [-15.105, 0.597, 20.356], [-19.135, -2.893, 20.356], [-15.105, -3.475, 22.581], [-13.09, -1.73, 22.581], [-11.074, 0.015, 22.581], [-12.586, -4.348, 22.581], [-10.571, -2.602, 22.581], [-8.556, -0.857, 22.581], [-17.623, -2.602, 22.581], [-15.608, -0.857, 22.581], [-13.593, 0.888, 22.581]]}, "structure_relaxed_by_DFT": {"cell_angstrom": [[-7.556, 2.618, 0.0], [-6.045, -5.235, 0.0], [0.0, 0.0, 28.081]], "elements": ["Ti", "Ti", "Ti", "Ti", "Ti", "Ti", "Ti", "B", "B", "B", "B", "B", "B", "B", "B", "B", "B", "B", "B", "B", "B", "Ti", "Ti", "Ti", "Ti", "Ti", "Ti", "Ti", "B", "B", "B", "B", "B", "B", "B", "B", "B", "B", "B", "B", "B", "B", "Ti", "Ti", "Ti", "Ti", "Ti", "Ti", "Ti", "B", "B", "B", "B", "B", "B", "B", "B", "B", "B", "B", "B", "B", "B", "Re", "Re", "Re", "Re", "Re", "Re", "Re", "Re", "Re", "Re", "Re", "Re", "Re", "Re", "Re", "Re", "Re", "Re", "Re", "Re", "Re", "Re", "Re", "Re", "Re", "Re", "Re", "Re", "Re", "Re", "Re", "Re", "Re", "Re", "Re", "Re"], "positions_angstrom": [[-10.577, -2.618, 13.42], [-9.084, -0.005, 13.454], [-7.574, -2.704, 13.485], [-6.115, 0.057, 13.486], [-4.447, -2.59, 13.486], [-3.016, 0.02, 13.454], [-7.542, 2.605, 13.452], [-4.541, 0.872, 11.883], [-9.062, -1.752, 11.882], [-7.549, -4.364, 11.878], [-6.044, -1.745, 11.911], [-12.085, -1.738, 11.882], [-3.024, -1.738, 11.88], [-7.561, 0.867, 11.878], [-9.066, -3.497, 11.872], [-7.556, -0.884, 11.903], [-6.034, -3.485, 11.904], [-4.543, -0.866, 11.905], [-10.572, -0.868, 11.873], [-1.511, -0.872, 11.884], [-6.051, 1.748, 11.873], [-10.579, -2.618, 10.263], [-9.066, 0.001, 10.265], [-7.553, -2.615, 10.271], [-6.044, -0.004, 10.272], [-4.536, -2.616, 10.272], [-3.023, -0.002, 10.266], [-0.001, 0.002, 10.265], [-4.534, 0.872, 8.652], [-9.068, -1.745, 8.652], [-7.556, -4.363, 8.652], [-6.045, -1.745, 8.652], [-12.09, -1.745, 8.652], [-3.022, -1.745, 8.652], [-7.556, 0.872, 8.652], [-9.068, -3.49, 8.652], [-7.556, -0.872, 8.652], [-6.045, -3.49, 8.652], [-4.534, -0.872, 8.652], [-10.579, -0.872, 8.652], [-1.511, -0.872, 8.652], [-6.045, 1.745, 8.652], [-10.579, -2.618, 6.996], [-9.068, 0.0, 6.996], [-7.556, -2.618, 6.996], [-6.045, 0.0, 6.996], [-4.534, -2.618, 6.996], [-3.022, 0.0, 6.996], [0.0, 0.0, 6.996], [-4.534, 0.872, 5.5], [-9.068, -1.745, 5.5], [-7.556, -4.363, 5.5], [-6.045, -1.745, 5.5], [-12.09, -1.745, 5.5], [-3.022, -1.745, 5.5], [-7.556, 0.872, 5.5], [-9.068, -3.49, 5.5], [-7.556, -0.873, 5.5], [-6.045, -3.49, 5.5], [-4.534, -0.873, 5.5], [-10.579, -0.873, 5.5], [-1.511, -0.873, 5.5], [-6.045, 1.745, 5.5], [-14.693, -1.998, 15.803], [-12.709, -0.368, 15.93], [-16.591, -3.862, 15.806], [-12.069, -2.919, 15.754], [-10.101, -1.157, 15.757], [-14.034, -4.571, 15.802], [-17.107, -1.123, 15.759], [-15.124, 0.749, 15.92], [-18.993, -2.951, 15.924], [-15.108, -3.475, 18.068], [-13.084, -1.766, 18.06], [-11.088, 0.028, 18.045], [-12.595, -4.364, 18.044], [-10.574, -2.604, 17.989], [-8.594, -0.848, 18.057], [-17.601, -2.579, 18.059], [-15.595, -0.854, 18.046], [-13.596, 0.887, 18.118], [-14.604, -2.021, 20.368], [-12.589, -0.276, 20.368], [-16.619, -3.766, 20.368], [-12.085, -2.894, 20.368], [-10.07, -1.149, 20.368], [-14.1, -4.639, 20.368], [-17.123, -1.149, 20.368], [-15.108, 0.596, 20.368], [-19.138, -2.894, 20.368], [-15.108, -3.476, 22.593], [-13.092, -1.731, 22.593], [-11.078, 0.014, 22.593], [-12.589, -4.348, 22.593], [-10.574, -2.603, 22.593], [-8.559, -0.858, 22.593], [-17.626, -2.603, 22.593], [-15.611, -0.858, 22.593], [-13.596, 0.887, 22.593]]}, "notes_on_the_results": {"known_limit": "The work to part is the strained film's, while the metal's surface energy is the unstrained one. The contact angle, the cap on the work of adhesion and any interface energy therefore mix the two, and may be biased where the strain changes the film's area by over 5%, as it does in this cell. The size of that bias wasn't calculated. "}, "run_times": ["search of a film's placings with PET-MAD (99 atoms): 46 s on 16 vCPUs (AMD EPYC).", "r²SCAN+rVV10 relaxation of a slab, 5 runs (36 to 99 atoms): 25 to 151 s each on 16 vCPUs (AMD EPYC)."]}